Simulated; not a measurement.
{"formula": "La2Ir5B2", "space_group": "R-3m", "property": "optical response and colour of a metal", "method": {"name": "r²SCAN", "program": "dft", "known_error": "In our tests on 21 metals, its reflectance near 633 nm missed the measured one by 4 percentage points in the median, but by 19 to 28 in copper, TiN and AuAl₂, and in an earlier test by 38 in VN."}, "notes": ["The spectrum is that of independent particles, without local fields or spin–orbit coupling. The free electrons' damping isn't calculated, but taken as 0.1 eV. The transitions between bands are smeared by 0.1 eV, and their lifetimes, which would smooth peaks and dips, are left out.", "A reflectance is a flat surface's at normal incidence, and the colour is that of its mirror reflection in daylight. They and ε are means over polarisations. The film is free-standing and has that mean ε, and the sunlight is AM1.5G. The sphere is far smaller than the wavelength, and a value for a range is a mean over photon energy.", "r²SCAN misplaces the f levels of La, so the transitions from or to them are unreliable.", "The lowest plasmon is taken as the first energy at which ε₁ rises through zero with an ε₂ under 2, or under 5 if that zero is sharp. The strongest peak of energy loss can lie far higher. Over 8 eV ε₁ often grazes zero, so the plasmon can be many eV wide, and another zero could have counted. Its energy hasn't been tested against measurement."], "structure": {"cell": {"a": 5.547, "c": 31.901}, "sites": [["La", "6c", 0, 0, 0.3485], ["La", "6c", 0, 0, 0.4501], ["Ir", "3a", 0, 0, 0], ["Ir", "9d", 0.5, 0, 0.5], ["Ir", "18h", 0.1628, 0.8372, 0.9278], ["B", "6c", 0, 0, 0.1185], ["B", "6c", 0, 0, 0.2164]], "relaxed_in": "r²SCAN", "starting_structure": "a guess, made by putting other elements into another crystal's structure, and relaxing or resizing it with learned potentials"}, "values": {"unscreened_plasma_energy_of_free_electrons_eV": 2.81, "least_unscreened_plasma_energy_over_polarisations_eV": 2.53, "polarisation_of_plasmon_and_onset": "along c", "lowest_plasmon_eV": 13.22, "interband_onset_eV": null, "reflectance_percent": {"450 nm": 51, "550 nm": 53, "633 nm": 53, "650 nm": 52}, "permittivity_at_633_nm": {"ε1": 5.0, "ε2": 23}, "interband_ε2": {"0.5 eV": 73, "0.75 eV": 54, "1 eV": 39, "1.25 eV": 36, "1.5 eV": 26, "2 eV": 23, "3 eV": 18, "5 eV": 9.5}, "colour_CIELAB": {"L*": 78, "a*": 1, "b*": 2, "C*": 2}, "sunlight_absorbed_by_an_opaque_piece_percent": 43, "daylight_through_a_10_nm_film_percent": 21, "width_of_hyperbolic_range_eV": 0.0, "absorption_of_a_small_sphere_in_water_um2_per_um3": {"400 to 700 nm": 12, "700 to 1350 nm": 4.4}, "mean_interband_ε2_from_800_to_2500_nm": 45}, "ground_state": {"method": "r²SCAN", "program": "dft", "energy_above_hull_meV_per_atom": 0, "magnetic_order": "none"}, "notes_on_the_results": {"notes": ["The free electrons' plasma energy is 2.81 eV (2.5 across c and 3.3 along c). The plasmon is given for light polarised along c, where the crystal conducts best. That polarisation's ε₁ first rises through zero at 0.46 eV, but with an ε₂ of 120 that is too damped to count as a plasmon. The lowest zero that is sharp, or has little loss, is the plasmon at 13.22 eV.", "For light polarised along c, the ε₂ of the transitions between bands is already over 1 at 0.3 eV, the lowest energy that is looked at, so no onset is given. A clear window, in which it stays under 1 just above the plasmon, is looked for only where the plasmon lies under 5 eV.", "The absorption of a small sphere of it in water has no strong, clear peak between 0.5 and 5 eV, but rises to 53 μm² per μm³ by 5 eV. The sphere's plasmon needs ε₁ near −3.5 and a small ε₂.", "From 0.55 eV to 1.83 eV, ε₁ is negative for one polarisation and positive for another, and that is the widest of several such stretches. But to count as hyperbolic it has to be larger in size than ε₂ in both, and no such range is 0.05 eV wide. Within that stretch it comes nearest at 0.92 eV, where ε is 16 + 37i across c and −28 + 55i along c."]}, "run_times": {"this_property": ["r²SCAN single point with independent-particle optics (18 atoms, 256 k-points, 298 bands, k·p interpolation between the k-points): 8.1 min on 4 vCPUs (Intel Xeon)."]}}